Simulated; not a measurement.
{"material": "amorphous In₂O₃", "defect": "interstitial Cu", "method": "These results are calculated by density functional theory, in the hybrid HSE06 unless a key names another functional. The film is modelled by 6 periodic cells, with no surface, which were chosen from 8 for a low energy and a wide gap. First the learned potential PET-MAD-S 1.6 quenched them from the melt at about 60 K/ps, with springs to keep hot anions from pairing. r²SCAN then aged each by keeping whichever of over 100 local disturbances lowered it, and r²SCAN+rVV10 relaxed it to zero stress. Plain r²SCAN then relaxed its atoms once more. Each site is a random hollow of a cell. The film only relaxes about the defect, and isn't melted or annealed with it, so an impurity that was there during growth may be bonded otherwise. The search can move the defect by a bond or more, and to another place at each charge. Our plane-wave PAW DFT code relaxed each charge at fixed volume and spin, first in r²SCAN (500 eV) from distorted starts and from the neighbouring charges' structures, and then in HSE06 (450 eV) from the best of those, at the k-point (¼, ¼, ¼), with Γ too for the band edges. Spin–orbit coupling and zero-point motion are left out. Charged cells have Kumagai and Oba's correction, and vertical levels that of Gake et al., both in our own code, with the film's dielectric constants from perturbation theory in r²SCAN, at Γ in one to three of its cells.", "known_error": "In our tests, mostly on vacancies, H and main-group guests in oxides and nitrides, a site's thermodynamic level in HSE06 moved by 0.05 eV in VASP at the same structures (root mean square), by 0.2 in a cell four times as large, and by 0.2 with 60% more starts, which moved a mean of six sites by 0.1. Most hardly moved, and a few by 1 eV or more. Those starts moved HSE06's vertical levels by 0.4 eV, and formation energies in both HSE06 and r²SCAN by 0.2, apart from two sites in Si₃N₄. Where we compared them, HSE06's gaps of such cells lay from about 1.5 eV under measured ones (SiO₂ and AlN) to about 1 over (Nb₂O₅), so whether a level near an edge is in a real film's gap isn't settled.", "check_against_measurements": "In HSE06, eleven vertical levels in amorphous oxides were 0.9 eV from measured absorption, photoemission and detrapping energies (root mean square), which misses our bar of 0.6, though an absorption also has the attraction that these leave out. The error in a change was 1.2 eV, against 2.1 for predicting none. HSE06's thermodynamic levels in two silicate glasses failed against redox potentials in melts: under 80% of pairs were in order, and changes were worse than predicting none. A melt compensates each charge and these cells don't, and the errors follow the defect's charge, by about 1 eV for each unit.", "definitions": "A level is the Fermi level at which two relaxed charges are equal in energy, whatever barrier lies between them. A vertical level keeps the atoms of its first charge, and has no attraction between electron and hole. Each method's edges are its own highest filled and lowest empty levels of the same cell with nothing added. They can be tail states, and they and the film's own traps can lie on the miscoordinated atoms that a fast quench leaves. U is the level at which a charge gains an electron less that at which it loses one. It is given only at sites where every carrier is on or beside the defect, and the spin on the Cu changes in both steps with no bond between anions made or broken, so its mean needn't be the difference of the mean levels. A carrier counts as spread if under about half of it lies in a sphere of 15 atoms' volume. So small a cell can't hold a shallow, hydrogen-like state. A state with no unpaired electron is spin-restricted. Each method has its own state of each charge, which is the lowest that it found, except that one with a spread carrier has to be 0.7 eV lower to count, and one with a carrier trapped elsewhere 0.5 eV. Charges that weren't tried can be lower, as the film itself can trap further carriers. A bond is any contact within 0.45 Å of the covalent radii's sum that no third atom bridges at over 80°. Formation energies have the Fermi level at the method's own valence edge, and exchange atoms with fcc Cu. They leave out what the glass itself gained, where undoing the defect shows a gain. If the Cu held all the change, its formal valence would be the charge. An atom's spin or share is that in its Voronoi cell.", "charges_tried": ["+3", "+2", "+1", "0", "−1"], "site": "4 of 6", "place_angstrom": [5.55, 6.37, 6.44], "the_host_cells_atoms_by_number_of_bonds_in_r2scan": {"In": {"5": 16, "6": 25, "7": 1}, "O": {"3": 15, "4": 48}}, "structure_before_relaxing_made_from_the_r2scan_host": {"lattice_angstrom": [[11.065, -0.025, -0.082], [-0.024, 11.405, -0.085], [-0.082, -0.088, 11.053]], "positions_angstrom": {"In1": [8.84, 1.53, 5.08], "In2": [5.05, 3.74, 8.71], "In3": [10.46, 8.5, 9.75], "In4": [7.04, 4.01, 0.15], "In5": [0.55, 2.25, 2.66], "In6": [8.77, 4.31, 2.78], "In7": [9.03, 1.55, -0.04], "In8": [5.13, 9.48, 7.34], "In9": [0.95, 8.67, 1.76], "In10": [2.78, 7.56, 5.02], "In11": [10.3, 5.1, -0.12], "In12": [3.5, 0.3, 2.47], "In13": [4.04, 6.33, 2.35], "In14": [6.45, 11.08, 4.79], "In15": [0.79, 10.84, 4.86], "In16": [10.57, 0.5, 8.07], "In17": [8.68, 9.42, 6.64], "In18": [0.68, 5.56, 2.95], "In19": [6.05, 3.69, 5.42], "In20": [9.14, 5.66, 5.47], "In21": [1.12, 0.3, 11.08], "In22": [3.44, 1.23, 5.98], "In23": [7.94, 6.73, 8.48], "In24": [7.13, 9.77, 10.16], "In25": [9.36, 10.49, 2.14], "In26": [3.61, 3.4, 1.03], "In27": [8.83, 3.24, 8.22], "In28": [1.51, 9.59, 7.67], "In29": [0.26, 3.2, 5.63], "In30": [6.09, 9.17, 1.9], "In31": [4.16, 6.69, 7.74], "In32": [2.34, 1.89, 8.66], "In33": [6.37, 7.32, 4.93], "In34": [6.74, 1.19, 2.37], "In35": [3.03, 4.42, 5.59], "In36": [4.85, 0.81, 10.42], "In37": [8.91, 7.4, 1.44], "In38": [6.61, 1.07, 7.85], "In39": [2.28, 6.29, -0.33], "In40": [5.52, 6.6, 10.56], "In41": [0.46, 5.95, 7.73], "In42": [3.27, 9.35, 10.58], "O43": [2.46, 5.11, 1.43], "O44": [6.79, 9.26, 5.71], "O45": [5.92, 10.83, 8.83], "O46": [1.77, 0.32, 7.19], "O47": [2.2, 1.81, 1.49], "O48": [1.46, 8.16, 10.7], "O49": [3.85, 5.66, 9.51], "O50": [8.24, 0.14, 3.56], "O51": [5.25, 4.88, 1.05], "O52": [11.07, 9.81, 3.15], "O53": [3.38, 8.84, 8.47], "O54": [11.06, 6.64, 1.18], "O55": [1.44, 3.82, 3.94], "O56": [8.21, 5.45, 1.16], "O57": [10.47, 10.43, 6.42], "O58": [7.01, 3.02, 7.22], "O59": [8.24, 7.32, 6.39], "O60": [6.63, 5.13, 9.47], "O61": [3.58, 2.87, 10.08], "O62": [9.71, 6.15, 3.46], "O63": [7.8, 11.31, 0.62], "O64": [2.48, 11.9, 4.15], "O65": [3.86, 5.81, 4.33], "O66": [0.76, 5.15, 9.63], "O67": [1.99, 7.34, 3.07], "O68": [10.56, 0.79, 1.21], "O69": [7.02, 8.07, 0.27], "O70": [0.31, 10.41, 9.38], "O71": [11.19, 5.28, 5.73], "O72": [10.65, 3.9, 1.74], "O73": [10.04, 2.18, 6.87], "O74": [2.97, 0.06, 9.98], "O75": [0.15, 7.96, 7.95], "O76": [4.93, 11.21, 6.18], "O77": [8.68, 1.02, 8.98], "O78": [7.92, 2.69, 1.58], "O79": [5.33, 7.76, 3.17], "O80": [5.12, 10.16, 11.28], "O81": [4.01, 7.57, 0.57], "O82": [4.88, 1.68, 1.44], "O83": [0.49, 1.75, 9.63], "O84": [9.27, 5.19, 7.66], "O85": [5.41, 10.93, 2.96], "O86": [4.22, 2.85, 4.88], "O87": [8.98, 3.46, 10.27], "O88": [7.91, 0.17, 6.43], "O89": [4.85, 4.81, 6.9], "O90": [4.44, 1.85, 7.85], "O91": [9.27, 6.75, 10.09], "O92": [8.03, 8.84, 2.69], "O93": [10.06, 9.13, 0.68], "O94": [2.37, 6.24, 6.73], "O95": [9.25, 3.55, 4.64], "O96": [10.9, 1.33, 4.36], "O97": [4.63, 7.86, 6.05], "O98": [5.95, 7.7, 8.6], "O99": [6.3, 2.27, 9.95], "O100": [6.77, 1.96, 4.41], "O101": [7.1, 5.35, 4.65], "O102": [8.53, 9.07, 8.74], "O103": [2.01, 3.03, 6.82], "O104": [2.29, 10.34, 1.26], "O105": [1.96, 9.29, 5.66], "Cu106": [5.55, 6.37, 6.44]}}, "gap_in_hse06_ev": 2.11, "gap_in_r2scan_ev": 1.12, "levels": [{"charges": "+3/+2", "above_valence_edge_in_hse06_ev": 0.56, "below_conduction_edge_in_hse06_ev": 1.55, "above_valence_edge_in_r2scan_ev": 0.28}, {"charges": "+2/+1", "above_valence_edge_in_hse06_ev": 2.25, "below_conduction_edge_in_hse06_ev": -0.14, "above_valence_edge_in_r2scan_ev": 1.39, "notes_on_hse06": ["Here it lies above the conduction edge, so charge +1 is at best metastable."]}, {"charges": "+1/0", "above_valence_edge_in_hse06_ev": null, "below_conduction_edge_in_hse06_ev": null, "notes_on_hse06": ["Here there is no value, as a carrier is spread over the cell at charge 0."]}, {"charges": "0/−1", "above_valence_edge_in_hse06_ev": null, "below_conduction_edge_in_hse06_ev": null, "notes_on_hse06": ["Here there is no value, as a carrier is spread over the cell at charge 0 and −1."]}], "vertical_levels": [{"from_charge": "+3", "to_charge": "+2", "above_valence_edge_in_hse06_ev": 1.83, "below_conduction_edge_in_hse06_ev": 0.28}, {"from_charge": "+2", "to_charge": "+3", "above_valence_edge_in_hse06_ev": -0.58, "below_conduction_edge_in_hse06_ev": 2.7, "notes_on_hse06": ["Here it lies within the valence band."]}, {"from_charge": "+1", "to_charge": "+2", "above_valence_edge_in_hse06_ev": 0.9, "below_conduction_edge_in_hse06_ev": 1.22}], "u_by_charge_in_hse06_ev": {"+2": 1.69}, "states_in_hse06": [{"charge": "+3", "unpaired_electrons": 0, "carriers": "on or beside the defect", "lowest_of_the_charges_tried_at_fermi_levels": "below 0.56 eV", "formation_energy_in_r2scan_ev": -2.14, "correction_included_in_hse06_ev": 1.46, "bonds_of_the_added_Cu": "O at 1.78, O at 1.80, O at 1.83, O at 1.83 Å", "other_minima": [{"uncorrected_energy_over_this_in_hse06_ev": 0.45, "unpaired_electrons": 2, "carriers": "some trapped elsewhere in the film"}], "unpaired_electrons_tried_in_either_method": [0, 2], "starts": {"HSE06": 2, "r²SCAN": 20}, "largest_force_ev_per_angstrom": 0.019, "relaxed_positions_of_atoms_that_moved_over_0.15_angstrom": {"In2": [5.2, 3.68, 8.7], "In4": [6.99, 4.05, 0.36], "In7": [8.73, 1.57, 0.02], "In8": [4.31, 10.12, 7.4], "In10": [2.91, 7.62, 5.0], "In11": [10.51, 4.99, -0.07], "In14": [6.64, 10.57, 4.66], "In15": [0.86, 10.8, 4.69], "In17": [9.1, 9.3, 6.77], "In18": [0.55, 5.63, 3.1], "In20": [9.12, 5.46, 5.67], "In22": [3.64, 1.32, 5.79], "In23": [7.96, 6.5, 8.7], "In24": [7.09, 9.84, 9.99], "In27": [8.82, 3.15, 8.34], "In30": [6.0, 9.2, 1.68], "In32": [2.55, 1.75, 8.59], "In33": [7.33, 7.03, 3.57], "In34": [6.57, 1.32, 2.67], "In37": [8.87, 7.43, 1.0], "In38": [6.64, 0.93, 7.53], "In40": [5.41, 6.48, 10.74], "O44": [7.17, 8.62, 4.99], "O45": [5.82, 10.91, 8.74], "O46": [2.59, -0.01, 7.28], "O53": [3.21, 8.76, 8.55], "O54": [10.9, 6.62, 1.31], "O56": [7.83, 5.66, 1.58], "O57": [10.76, 10.54, 6.47], "O59": [8.26, 7.36, 6.7], "O60": [6.61, 5.1, 9.65], "O61": [3.72, 2.84, 10.03], "O62": [9.54, 6.21, 3.74], "O68": [10.46, 0.89, 1.12], "O69": [6.96, 8.04, -0.08], "O71": [11.19, 5.16, 5.88], "O75": [-0.06, 8.0, 7.82], "O76": [5.24, 11.31, 5.98], "O78": [7.83, 2.7, 1.76], "O79": [5.48, 7.58, 2.81], "O83": [0.66, 1.76, 9.46], "O86": [4.29, 2.98, 4.73], "O88": [8.04, -0.25, 6.34], "O90": [4.59, 1.86, 7.74], "O91": [9.41, 6.67, 10.13], "O92": [7.97, 8.73, 2.39], "O95": [9.36, 3.45, 4.68], "O97": [4.76, 8.31, 6.24], "O98": [6.14, 7.44, 8.18], "O99": [6.44, 2.26, 10.2], "O100": [6.87, 1.97, 4.64], "O101": [7.22, 5.22, 4.64], "O102": [8.65, 9.21, 8.8], "O103": [2.12, 2.82, 6.68], "Cu106": [6.53, 7.91, 6.49]}}, {"charge": "+2", "unpaired_electrons": 1, "carriers": "on or beside the defect", "lowest_of_the_charges_tried_at_fermi_levels": "above 0.56 eV", "formation_energy_in_r2scan_ev": -1.86, "correction_included_in_hse06_ev": 0.75, "bonds_of_the_added_Cu": "O at 1.91, O at 1.92, O at 1.95, O at 1.95 Å", "atoms_with_most_spin": [{"atom": "Cu106", "spin": 0.68}], "other_minima": [{"uncorrected_energy_over_this_in_hse06_ev": 0.25, "unpaired_electrons": 1}], "unpaired_electrons_tried_in_either_method": [1], "starts": {"HSE06": 2, "r²SCAN": 13}, "largest_force_ev_per_angstrom": 0.018, "relaxed_positions_of_atoms_that_moved_over_0.15_angstrom": {"In4": [6.98, 4.06, 0.35], "In6": [8.73, 4.38, 2.93], "In7": [8.7, 1.56, 0.02], "In8": [4.29, 10.09, 7.39], "In10": [2.93, 7.62, 4.99], "In11": [10.45, 5.01, -0.08], "In14": [6.63, 10.65, 4.66], "In15": [0.83, 10.79, 4.71], "In16": [10.43, 0.45, 8.18], "In17": [8.97, 9.28, 6.66], "In20": [9.15, 5.47, 5.69], "In22": [3.62, 1.32, 5.8], "In23": [7.97, 6.44, 8.66], "In24": [7.09, 9.8, 9.96], "In25": [9.31, 10.54, 2.0], "In27": [8.83, 3.1, 8.33], "In28": [1.37, 9.51, 7.59], "In30": [6.01, 9.21, 1.7], "In32": [2.52, 1.73, 8.59], "In33": [7.42, 7.19, 3.76], "In34": [6.56, 1.36, 2.66], "In37": [8.87, 7.44, 1.04], "In38": [6.61, 0.94, 7.55], "O44": [7.37, 8.82, 5.15], "O45": [5.79, 10.89, 8.74], "O46": [2.56, -0.04, 7.26], "O53": [3.18, 8.76, 8.58], "O54": [10.91, 6.61, 1.33], "O56": [7.91, 5.61, 1.46], "O57": [10.69, 10.47, 6.47], "O59": [8.32, 7.23, 6.74], "O60": [6.61, 5.05, 9.62], "O62": [9.44, 6.3, 3.76], "O63": [7.74, 11.17, 0.53], "O68": [10.45, 0.88, 1.12], "O69": [6.97, 8.09, 0.01], "O71": [11.21, 5.14, 5.87], "O75": [0.01, 7.92, 7.89], "O76": [5.21, 11.31, 5.98], "O78": [7.84, 2.72, 1.77], "O79": [5.55, 7.65, 2.96], "O83": [0.62, 1.72, 9.44], "O84": [9.3, 5.02, 7.79], "O86": [4.29, 2.98, 4.75], "O88": [8.03, -0.13, 6.35], "O90": [4.57, 1.86, 7.75], "O92": [8.0, 8.78, 2.43], "O97": [4.64, 8.29, 6.24], "O98": [6.09, 7.46, 8.42], "O99": [6.42, 2.24, 10.22], "O100": [6.84, 1.98, 4.64], "O101": [7.21, 5.24, 4.65], "O102": [8.66, 9.26, 8.74], "O103": [2.11, 2.81, 6.69], "Cu106": [6.49, 7.89, 6.56]}}, {"charge": "+1", "unpaired_electrons": 0, "carriers": "on or beside the defect", "formation_energy_in_r2scan_ev": -0.47, "correction_included_in_hse06_ev": 0.25, "bonds_of_the_added_Cu": "O at 1.87, O at 1.92, O at 2.29, O at 2.40, In at 2.51 Å", "other_minima": [{"uncorrected_energy_over_this_in_hse06_ev": 0.16, "unpaired_electrons": 0}], "unpaired_electrons_tried_in_either_method": [0, 2], "starts": {"HSE06": 3, "r²SCAN": 13}, "largest_force_ev_per_angstrom": 0.036, "relaxed_positions_of_atoms_that_moved_over_0.15_angstrom": {"In18": [0.93, 5.5, 2.83], "In19": [5.98, 3.47, 5.5], "In20": [9.0, 5.48, 5.62], "In22": [3.48, 1.07, 5.99], "In30": [5.93, 9.15, 1.77], "In33": [7.42, 7.62, 4.18], "In37": [8.85, 7.46, 1.21], "O44": [7.0, 9.16, 5.53], "O54": [10.92, 6.64, 1.37], "O59": [8.57, 7.35, 6.49], "O62": [9.02, 6.37, 3.64], "O76": [5.03, 11.11, 6.19], "O79": [5.6, 7.61, 3.05], "O92": [7.98, 8.88, 2.56], "O101": [6.97, 5.17, 4.91], "Cu106": [5.63, 6.38, 5.42]}}, {"charge": "0", "unpaired_electrons": 1, "carriers": "some spread over the cell", "bonds_of_the_added_Cu": "O at 1.88, O at 1.93, O at 2.28, In at 2.50 Å", "atoms_with_most_spin": [{"atom": "Cu106", "spin": 0.03}], "other_minima": [{"uncorrected_energy_over_this_in_hse06_ev": 0.15, "unpaired_electrons": 1}], "unpaired_electrons_tried_in_either_method": [1], "starts": {"HSE06": 3, "r²SCAN": 14}, "largest_force_ev_per_angstrom": 0.009, "relaxed_positions_of_atoms_that_moved_over_0.15_angstrom": {"In7": [8.99, 1.62, 0.12], "In8": [5.18, 9.36, 7.44], "In12": [3.55, 0.18, 2.33], "In13": [4.19, 6.33, 2.29], "In14": [6.55, 10.97, 4.8], "In17": [8.85, 9.4, 6.58], "In18": [0.93, 5.52, 2.83], "In19": [5.98, 3.49, 5.53], "In20": [9.02, 5.48, 5.61], "In22": [3.53, 1.04, 5.91], "In24": [7.63, 10.14, 10.03], "In30": [6.04, 9.3, 1.71], "In33": [7.44, 7.58, 4.08], "In37": [8.82, 7.52, 1.07], "In38": [6.45, 0.96, 7.8], "In40": [5.57, 6.78, 10.39], "O44": [7.13, 9.13, 5.42], "O45": [5.92, 10.78, 8.98], "O46": [1.92, 0.32, 7.11], "O54": [10.88, 6.68, 1.39], "O58": [6.97, 2.92, 7.33], "O59": [8.61, 7.33, 6.46], "O62": [9.07, 6.34, 3.64], "O63": [7.73, 11.38, 0.77], "O64": [2.6, 11.74, 4.06], "O69": [7.02, 8.39, 0.01], "O75": [0.34, 7.94, 7.96], "O76": [5.09, 11.09, 6.28], "O77": [8.69, 0.6, 9.3], "O79": [5.65, 7.66, 2.9], "O80": [4.7, 10.38, 11.57], "O92": [8.04, 8.88, 2.5], "O93": [10.02, 9.26, 0.54], "O98": [5.98, 7.61, 8.42], "O100": [6.75, 1.82, 4.56], "O101": [6.98, 5.18, 4.9], "O102": [8.67, 9.03, 8.65], "O103": [1.89, 3.18, 6.93], "O104": [2.08, 10.36, 1.22], "Cu106": [5.65, 6.42, 5.38]}}, {"charge": "−1", "unpaired_electrons": 0, "carriers": "some spread over the cell", "bonds_of_the_added_Cu": "O at 1.89, O at 1.93, O at 2.26, In at 2.50 Å", "unpaired_electrons_tried_in_either_method": [0], "starts": {"HSE06": 2, "r²SCAN": 13}, "largest_force_ev_per_angstrom": 0.013, "relaxed_positions_of_atoms_that_moved_over_0.15_angstrom": {"In7": [8.99, 1.61, 0.11], "In8": [5.2, 9.35, 7.42], "In12": [3.55, 0.17, 2.33], "In13": [4.19, 6.33, 2.29], "In17": [8.84, 9.41, 6.59], "In18": [0.92, 5.52, 2.84], "In19": [5.98, 3.49, 5.52], "In20": [9.02, 5.48, 5.59], "In22": [3.52, 1.03, 5.91], "In24": [7.62, 10.13, 10.03], "In30": [6.04, 9.29, 1.71], "In33": [7.43, 7.6, 4.1], "In37": [8.82, 7.51, 1.09], "In38": [6.45, 0.96, 7.82], "In40": [5.58, 6.76, 10.4], "O44": [7.08, 9.14, 5.46], "O45": [5.92, 10.77, 8.98], "O46": [1.91, 0.33, 7.11], "O54": [10.88, 6.68, 1.39], "O59": [8.59, 7.33, 6.43], "O62": [9.06, 6.35, 3.63], "O63": [7.73, 11.37, 0.78], "O64": [2.59, 11.73, 4.07], "O69": [7.02, 8.38, 0.02], "O75": [0.33, 7.93, 7.96], "O76": [5.08, 11.1, 6.29], "O77": [8.69, 0.58, 9.31], "O79": [5.65, 7.66, 2.91], "O80": [4.7, 10.37, 11.58], "O92": [8.04, 8.88, 2.51], "O93": [10.01, 9.25, 0.55], "O98": [5.98, 7.6, 8.42], "O100": [6.75, 1.82, 4.55], "O101": [6.98, 5.17, 4.88], "O102": [8.66, 9.01, 8.65], "O103": [1.87, 3.2, 6.94], "O104": [2.08, 10.35, 1.21], "Cu106": [5.64, 6.4, 5.37]}}]}